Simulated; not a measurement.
{"formula": "K2CaPu3O12", "space_group": "C2/m", "property": "relaxed structure and formation energy", "method": {"name": "r²SCAN", "program": "dft", "known_error": "On compounds of Pa to Cm in our tests, with or without rVV10, it missed over 50 measured formation enthalpies by 0.07 to 0.08 eV per atom and 147 volumes by 2.2% on average."}, "notes": ["The values with spin–orbit coupling rest on a further run, with no atom moved and the spins started along c. All the others leave it out. With Pa to Cm we haven't tested the coupling's effect on the formation energy against measurement, and it can differ much between functionals and between programs.", "The hull is built from a list of measured and predicted phases of these elements, in the same method. Most of those were relaxed by a learned potential and then loosely by DFT, which in a few left the potential's cell as it was.", "In our tests the cohesive energies of Th to Cm missed by up to 1 eV per atom.", "The density takes Pu's mass number as 244.", "A label such as Pu1 counts that element's sites, in the structure's order.", "The formation energy is relative to bcc K, fcc Ca, distorted δ-Pu (not its usual form, antiferromagnetic in r²SCAN, unlike the real metal) and O₂ molecules.", "Our list of phases has no other structure of this formula, so none was compared.", "A partly filled 5f shell has several states in r²SCAN, and a calculation can end in one that is up to 0.1 eV per atom above the lowest, with another gap and another ranking of the magnetic orders. An order of the 5f electrons can distort a crystal far more here than it really does: in our tests it strained a cubic one by 3.5%.", "The moments on plutonium are the spins alone, without the orbital moment, which opposes the spin and is usually as large or larger. The real moments on plutonium, and their order, may be quite different, or they may vanish.", "Plutonium has no stable isotope, so this crystal is radioactive.", "With spin–orbit coupling a gap in r²SCAN is usually too narrow, so it needn't be nearer the real one than the gap without.", "r²SCAN can choose the wrong magnetic order, or give one to a crystal that really has none."], "caution": "Some of these results are doubtful; see the notes after them.", "values": {"formation_energy_eV_per_atom": -2.573, "energy_above_hull_meV_per_atom": 36, "cohesive_energy_eV_per_atom": 5.22, "band_gap_eV": 1.14, "gap_is_direct": true, "least_direct_gap_eV": 1.14, "density_g_per_cm3": 6.02, "volume_Å3_per_atom": 15.98, "magnetic_order": "ferromagnetic", "kind_of_order_is_decided_in_this_method": false, "net_moment_μB_per_formula_unit": 4.0, "formation_energy_with_spin_orbit_eV_per_atom": -2.657, "band_gap_with_spin_orbit_eV": 0.85, "dimensions_of_bonding": 3, "is_polar": false, "nearest_neighbours_Å": {"Pu–O": 1.76, "Ca–O": 2.5, "K–O": 2.58}, "neighbours": {"K": "9 O (7 at 2.58 to 3.05 and 2 at 3.56 Å) [2 more O at 4.14 Å]", "Ca": "8 O (4 at 2.50 and 4 at 2.53 Å) [CaO₈ cube; 2 more O at 3.30 Å]", "Pu1": "6 O (2 at 1.76 and 4 at 2.25 Å, the nearest two 180° apart) [PuO₆ octahedron, uneven bonds, angles 79 to 101°]", "Pu2": "6 O (2 at 1.82, 2 at 2.08 and 2 at 2.13 Å, the nearest two 180° apart) [PuO₆ octahedron, uneven bonds, angles 85 to 95°]", "O1": "1 Pu at 1.76 Å and 1 K at 2.58 Å", "O2": "2 Pu at 2.13 Å (134° apart) and 2 K at 2.81 and 2.88 Å", "O3": "2 Pu at 2.08 and 2.25 Å (129° apart), 1 Ca at 2.53 Å and 1 K at 2.95 Å", "O4": "1 Pu at 1.82 Å, 1 Ca at 2.50 Å and 2 K at 3.05 and 3.56 Å"}, "shortest_distances_of_other_pairs_Å": {"Ca–Pu": 3.51, "K–K": 3.89, "Pu–Pu": 3.9}, "lowest_mixture_of_other_formulas": [{"formula": "K2Pu2O7", "space_group": "P-1", "share_of_atoms": 0.611, "formation_energy_eV_per_atom": -2.639, "structure_is_by_analogy": true}, {"formula": "Ca2Pu2O7", "space_group": "P-1", "share_of_atoms": 0.306, "formation_energy_eV_per_atom": -3.253, "structure_is_by_analogy": true}, {"formula": "O2", "space_group": "C2/m", "share_of_atoms": 0.083, "formation_energy_eV_per_atom": -0.028, "structure_is_from": "the Materials Project"}], "energy_above_that_mixture_meV_per_atom": 36}, "structure": {"cell": {"a": 11.644, "b": 7.833, "c": 7.179, "beta": 118.51}, "sites": [["K", "4i", 0.4095, 0, 0.6918], ["Ca", "2a", 0, 0, 0], ["Pu", "2c", 0, 0, 0.5], ["Pu", "4e", 0.25, 0.25, 0], ["O", "4i", 0.1576, 0, 0.5228], ["O", "4i", 0.3241, 0, 0.0073], ["O", "8j", 0.0624, 0.1828, 0.7723], ["O", "8j", 0.1967, 0.1854, 0.1904]], "relaxed_in": "r²SCAN", "before_relaxation": {"source": "a calculated one from the Alexandria database", "space_group": "R-3m", "cell": {"a": 8.03, "c": 17.96}, "sites": [["K", "6c", 0, 0, 0.3576], ["Ca", "3a", 0, 0, 0], ["Pu", "9d", 0.5, 0, 0.5], ["O", "18h", 0.1252, 0.8748, 0.1779], ["O", "18h", 0.15, 0.85, 0.9375]]}}, "notes_on_the_results": {"notes": ["DFT reaches this structure both by itself and after a learned potential has taken the relaxation's first steps. No distortion of lower symmetry was looked for, except any that an order of spins or orbitals brings, so the crystal may be unstable against one.", "The crystal's relaxation began in space group R-3m with 18 atoms in the primitive cell, and didn't keep that symmetry.", "Through its 8 O, Ca shares edges with 6 Pu. Through its 6 O, each Pu shares edges with 2 Ca, and corners with 4 Pu (Pu–O–Pu 129 to 134°). That count leaves out K.", "The magnetic order is undecided, since an order that lay near or below parallel spins in rougher runs has no final run on this structure.", "The band gap is direct, at the zone-boundary point k = (1, 0, 0). Both edges of the gap belong to the majority spin. The valence bands are as high at a point near k = (0.54, 0, 0.07), to within 0.01 eV. r²SCAN puts the filled 5f levels of plutonium too high and the empty ones too low, so the real gap may be much wider than r²SCAN's, as it was by 1.5 to 2 eV in our tests of three dioxides. Here k is in the reciprocal axes of the conventional cell."]}, "run_times": {"relaxation_and_ground_state": ["The learned potential PET-OMat, first guess at the structure, which DFT may not use (18 atoms): 9 s on 4 vCPUs (AMD EPYC).", "r²SCAN single point, 9 runs (18 atoms): from 29 s (4×4×4 k-mesh, light settings) to 60 s (4×4×4 k-mesh, spin-polarised, light settings) on 4 vCPUs (Intel Xeon), summing to 6.5 min.", "r²SCAN single point, 66 runs (spin-polarised): from 9 s to 4.6 min (both of those: 36 atoms, 32 k-points, light settings) on 16 vCPUs, summing to 86 min.", "r²SCAN relaxation, 18 runs (spin-polarised): from 33 s (18 atoms, 50 k-points, 5 steps) to 59 min (36 atoms, 36 k-points, 26 steps) on 16 vCPUs, summing to 3.2 h.", "r²SCAN single point with band energies, 3 runs (18 atoms, spin-polarised): from 25 s (24 k-points, bands at 13 k-points) to 68 s (144 k-points, bands at 49 k-points) on 16 vCPUs, summing to 2.0 min.", "r²SCAN+SOC single point with band energies, 2 runs (18 atoms, 24 k-points): 3.9 min (bands at 13 k-points) and 13 min (with a search for the band edges over many further k-points) on 16 vCPUs (Intel Xeon).", "Together these used 80 vCPU-hours."]}}